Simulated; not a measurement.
{"formula": "Ta2WRh", "space_group": "P4/mmm", "property": "optical response and colour of a metal", "method": {"name": "r²SCAN", "program": "dft", "known_error": "In our tests on 21 metals, its reflectance near 633 nm missed the measured one by 4 percentage points in the median, but by 19 to 28 in copper, TiN and AuAl₂, and in an earlier test by 38 in VN."}, "notes": ["The spectrum is that of independent particles, without local fields or spin–orbit coupling. The free electrons' damping isn't calculated, but taken as 0.1 eV. The transitions between bands are smeared by 0.1 eV, and their lifetimes, which would smooth peaks and dips, are left out.", "A reflectance is a flat surface's at normal incidence, and the colour is that of its mirror reflection in daylight. They and ε are means over polarisations. The film is free-standing and has that mean ε, and the sunlight is AM1.5G. The sphere is far smaller than the wavelength, and a value for a range is a mean over photon energy.", "The lowest plasmon is taken as the first energy at which ε₁ rises through zero with an ε₂ under 2, or under 5 if that zero is sharp. The strongest peak of energy loss can lie far higher. Over 8 eV ε₁ often grazes zero, so the plasmon can be many eV wide, and another zero could have counted. Its energy hasn't been tested against measurement."], "values": {"unscreened_plasma_energy_of_free_electrons_eV": 5.15, "least_unscreened_plasma_energy_over_polarisations_eV": 4.97, "polarisation_of_plasmon_and_onset": "none, as they are those of the mean ε", "lowest_plasmon_eV": 16.19, "interband_onset_eV": null, "reflectance_percent": {"450 nm": 61, "550 nm": 67, "633 nm": 66, "650 nm": 64}, "permittivity_at_633_nm": {"ε1": 5.4, "ε2": 50}, "interband_ε2": {"0.5 eV": 51, "0.75 eV": 46, "1 eV": 33, "1.25 eV": 35, "1.5 eV": 33, "2 eV": 50, "3 eV": 17, "5 eV": 15}, "colour_CIELAB": {"L*": 85, "a*": -1, "b*": 4, "C*": 4}, "sunlight_absorbed_by_an_opaque_piece_percent": 37, "daylight_through_a_10_nm_film_percent": 11, "width_of_hyperbolic_range_eV": 0.0, "absorption_of_a_small_sphere_in_water_um2_per_um3": {"400 to 700 nm": 10, "700 to 1350 nm": 3.5}, "mean_interband_ε2_from_800_to_2500_nm": 38}, "structure": {"cell": {"a": 4.471, "c": 3.267}, "sites": [["Ta", "2e", 0, 0.5, 0.5], ["W", "1a", 0, 0, 0], ["Rh", "1c", 0.5, 0.5, 0]], "relaxed_in": "r²SCAN", "starting_structure": "a calculated one from the Alexandria database"}, "ground_state": {"method": "r²SCAN", "program": "dft", "energy_above_hull_meV_per_atom": 50, "magnetic_order": "none"}, "notes_on_the_results": {"notes": ["The free electrons' plasma energy is 5.15 eV (5.0 across c and 5.5 along c). The mean ε₁ first rises through zero at 1.04 eV, but with an ε₂ of 33 that is too damped to count as a plasmon. The lowest zero that is sharp, or has little loss, is the plasmon at 16.19 eV.", "Up to 8 eV, the mean ε₂ of the transitions between bands has a local peak of 50 at 2.0 eV. It is already over 1 at 0.3 eV, the lowest energy that is looked at, so no onset is given. A clear window, in which it stays under 1 just above the plasmon, is looked for only where the plasmon lies under 5 eV.", "At 633 nm, depending on the polarisation, it reflects 67% across c and 64% along c, a contrast of 2 points by the unrounded values.", "The absorption of a small sphere of it in water has no strong, clear peak between 0.5 and 5 eV, but rises to 37 μm² per μm³ by 5 eV. The sphere's plasmon needs ε₁ near −3.5 and a small ε₂.", "From 3.33 eV to 4.34 eV, ε₁ is negative for one polarisation and positive for another, and that is the widest of several such stretches. But to count as hyperbolic it has to be larger in size than ε₂ in both, and no such range is 0.05 eV wide. Within that stretch it comes nearest at 3.84 eV, where ε is 1.1 + 16i across c and −1.5 + 14i along c."]}, "run_times": {"this_property": ["r²SCAN single point with independent-particle optics (4 atoms, 882 k-points, 441-point k-mesh for the optics, 71 bands, k·p interpolation between the k-points): 51 s on 4 vCPUs (Intel Xeon)."]}}